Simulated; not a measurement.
{"formula": "AgF2", "space_group": "Cmce", "property": "phonon spectrum", "method": {"name": "harmonic phonons by finite displacements in r²SCAN", "program": "Our DFT code for the forces and phonopy 4.13 for the interpolation, with our own scripts for the force constants and sums", "known_error": "In our tests of r²SCAN, 11 of 136 crystals with a measured structure had an imaginary mode, and in 7 crystals whose lowest mode was at 20i to 73i cm⁻¹, VASP's lay within 9 cm⁻¹ of it."}, "notes": ["The force constants are from frozen waves at 6 distinct wavevectors, on a superlattice that is at least 8 Å across.", "The LO–TO splitting is from Born charges and ε∞ found by perturbation theory in our DFT code with PBEsol+U, on the crystal as relaxed in PBEsol+U, with a U of 5 eV on Ag, so the longitudinal modes and the highest frequency are less sure than the rest.", "The optical frequencies at Γ are without the shift of the longitudinal modes.", "The zone's boundary is listed only where a wave doubles the cell.", "The dispersion's lines are in the reciprocal axes of the conventional cell, and run from Γ up to the wave that doubles the primitive cell. A point with * is interpolated, which is least sure for the lowest branches, and can make a real mode imaginary. At ζ = 0 the longitudinal modes have their shift for that direction. On a superlattice under 10 Å across, a low mode with * can be off by half or more, as one was in our test of HfVGe.", "A negative frequency is an imaginary one.", "Wavevectors q are in the reciprocal axes of the conventional cell.", "The remaining notes are on the crystal's structure and ground state.", "r²SCAN can choose the wrong magnetic order, or give one to a crystal that really has none."], "caution": "Some of these results are doubtful; see the notes after them.", "structure": {"cell": {"a": 5.654, "b": 5.721, "c": 5.174}, "sites": [["Ag", "4a", 0, 0, 0], ["F", "8e", 0.25, 0.1473, 0.25]], "relaxed_in": "r²SCAN", "starting_structure": "a calculated one from the Materials Project"}, "values": {"has_imaginary_modes": true, "most_imaginary_frequency_cm-1": -29, "most_imaginary_at": "q = (1, 0, 0)", "highest_frequency_cm-1": 513, "optical_frequencies_at_gamma_cm-1": [86, 96, 112, 149, 164, 193, 203, 212, 249, 287, 300, 339, 390, 445, 454], "highest_longitudinal_frequency_at_gamma_cm-1": 513, "frequencies_at_zone_boundary_cm-1": {"q = (1, 0, 0)": [-29, 29, 68, 88, 103, 117, 149, 161, 173, 198, 217, 291, 297, 313, 338, 388, 456, 467], "q = (0, 0, 1/2)": [61, 61, 73, 73, 101, 101, 154, 154, 192, 192, 249, 249, 258, 258, 407, 407, 454, 454], "q = (1/2, 1/2, 1/2)": [68, 68, 87, 87, 134, 134, 143, 143, 198, 198, 224, 224, 308, 308, 380, 380, 454, 454], "q = (1, 0, 1/2)": [69, 69, 80, 80, 111, 111, 128, 128, 212, 212, 231, 231, 308, 308, 398, 398, 448, 448], "q = (1/2, 1/2, 0)": [72, 72, 93, 93, 123, 123, 148, 148, 191, 191, 257, 257, 271, 271, 403, 403, 445, 445]}, "dispersion_cm-1": {"(ζ, 0, 0)": {"ζ = 0": [0, 0, 0, 86, 96, 112, 152, 164, 193, 203, 212, 249, 287, 300, 339, 390, 454, 510], "ζ = 1/4*": [-7, 44, 60, 88, 107, 124, 153, 157, 179, 209, 213, 263, 265, 295, 369, 404, 440, 496], "ζ = 1/2*": [29, 69, 96, 98, 100, 127, 150, 161, 167, 205, 228, 237, 290, 291, 402, 416, 430, 460], "ζ = 3/4*": [57, 66, 74, 83, 85, 114, 150, 171, 178, 201, 208, 270, 294, 315, 353, 414, 450, 453], "ζ = 1": [-29, 29, 68, 88, 103, 117, 149, 161, 173, 198, 217, 291, 297, 313, 338, 388, 456, 467]}, "(0, ζ, 0)": {"ζ = 0": [0, 0, 0, 86, 96, 149, 162, 164, 193, 203, 212, 249, 300, 338, 339, 390, 445, 454], "ζ = 1/4*": [19, 20, 47, 83, 84, 160, 160, 161, 193, 213, 218, 238, 296, 329, 339, 392, 450, 453], "ζ = 1/2*": [29, 46, 56, 79, 82, 148, 157, 179, 189, 207, 215, 251, 291, 316, 340, 394, 456, 457], "ζ = 3/4*": [10, 33, 65, 89, 91, 127, 159, 169, 181, 193, 217, 283, 290, 312, 340, 390, 457, 463], "ζ = 1": [-29, 29, 68, 88, 103, 117, 149, 161, 173, 198, 217, 291, 297, 313, 338, 388, 456, 467]}, "(0, 0, ζ)": {"ζ = 0": [0, 0, 0, 89, 96, 112, 149, 164, 203, 209, 212, 249, 287, 300, 339, 390, 445, 513], "ζ = 1/8*": [16, 22, 31, 88, 94, 112, 148, 164, 197, 210, 217, 250, 283, 291, 349, 396, 442, 509], "ζ = 1/4*": [32, 43, 60, 82, 89, 112, 147, 163, 191, 207, 228, 252, 272, 276, 369, 410, 434, 496], "ζ = 3/8*": [47, 60, 73, 82, 85, 110, 149, 160, 189, 200, 239, 255, 261, 265, 388, 422, 431, 477], "ζ = 1/2": [61, 61, 73, 73, 101, 101, 154, 154, 192, 192, 249, 249, 258, 258, 407, 407, 454, 454]}}, "density_of_states": {"bin_width_cm-1": 40, "percent_of_modes": [2, 13, 15, 12, 11, 9, 7, 8, 2, 5, 7, 9, 0], "percent_imaginary": "<0.1"}, "mean_frequency_cm-1": null, "zero_point_energy_meV_per_atom": null, "vibrational_entropy_J_per_K_mol_atoms": null, "isochoric_heat_capacity_J_per_K_mol_atoms": null}, "ground_state": {"method": "r²SCAN", "program": "our DFT code", "energy_above_hull_meV_per_atom": 0, "magnetic_order": "antiferromagnetic"}, "notes_on_the_results": {"notes": ["There are imaginary modes at 1 of the 6 wavevectors that were calculated. The lowest calculated mode is 29i cm⁻¹ at the zone-boundary point q = (1, 0, 0). It has 100% of its kinetic energy on F. F moves furthest. So the crystal would distort at 0 K, unless zero-point motion prevents it. Heat can make such a structure stable, which harmonic phonons can't show.", "The sums over the modes don't count as values, since they need every mode to be real. With every imaginary mode taken as a real one of the same size, the sums over the zone give a mean frequency of 219 cm⁻¹, a zero-point energy of 40.8 meV per atom, and at 298 K an entropy of 30.1 and a heat capacity of 22.2 J/(K·mol of atoms).", "The forces are those of its calculated antiferromagnetic order at 0 K.", "The remaining notes are on the crystal's structure and ground state.", "The crystal's relaxation began in space group P2_1/c with 6 atoms in the primitive cell, and ended within 0.03 Å of the higher symmetry of space group Cmce.", "Without a U, the gap in r²SCAN of a compound with moments on an open d shell can be several times too narrow."]}, "run_times": {"this_property": ["Our DFT code, r²SCAN single point, 30 runs (spin-polarised): from 13 s (6 atoms, 768 k-points) to 57 s (12 atoms, 384 k-points) on 16 vCPUs (AMD EPYC), summing to 15 min.", "Our DFT code, PBEsol+U single point, 4 runs (6 atoms, spin-polarised): from 8 s (72 k-points, light settings) to 12 s (96 k-points) on 4 vCPUs (AMD EPYC), summing to 40 s.", "Our DFT code, PBEsol+U search for the lowest filling of the orbitals, 2 runs (6 atoms, 36 k-points, spin-polarised, light settings): 7 to 8 s each on 4 vCPUs (AMD EPYC).", "Our DFT code, PBEsol+U relaxation (6 atoms, 96 k-points, spin-polarised, 7 steps): 22 s on 4 vCPUs (AMD EPYC).", "Our DFT code, PBEsol+U relaxation (6 atoms, 450 k-points, spin-polarised, 2 steps): 10 s on 16 vCPUs (AMD EPYC).", "Our DFT code, PBEsol+U single point with band energies, 2 runs (6 atoms, 450 k-points, spin-polarised): 11 s (bands at 336 k-points) and 14 s (bands at 164 k-points) on 16 vCPUs (AMD EPYC).", "Our DFT code, PBEsol+U single point with band energies (6 atoms, 450 k-points, bands at 60 k-points, spin-polarised): 27 s on 4 vCPUs (AMD EPYC).", "Our DFT code, PBEsol+U DFPT permittivity and Born charges with their ground state (6 atoms, 200 k-points, 800-point k-mesh for the field's response in a reduced basis, 1,440-point k-mesh for the sum of the electric susceptibility, spin-polarised): 2.8 min on 16 vCPUs (AMD EPYC).", "phonopy, phonon spectrum and thermal properties from given force constants (6 atoms): 2 s on 4 vCPUs (AMD EPYC).", "phonopy, phonon density of states from given force constants (6 atoms): 1 s on 4 vCPUs (AMD EPYC).", "phonopy, phonon dispersion from given force constants (6 atoms): 1 s on 4 vCPUs (AMD EPYC).", "Together these used 5.1 vCPU-hours."]}}